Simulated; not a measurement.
{"formula": "GaAlSb2", "space_group": "P-4m2", "property": "a dopant's or impurity's charge states, levels and formation energy", "of": {"defect": "interstitial Mo"}, "series": ["Guests between the atoms in GaAlSb2 (P-4m2)", "Mo between the atoms in different crystals"], "results": {"r²SCAN+rVV10": {"method": {"name": "r²SCAN+rVV10 supercell at one k-point, searched from several starting structures in PBEsol, corrected for its size, and set against HSE06's band edges, with the energies of the states that are stable or nearly so from a larger supercell of 96 atoms at four k-points", "program": "VASP 6.6.1 for the supercells and the alignment of the band edges, and our DFT code for the host's permittivities, gap in HSE06 and competing phases, with our own scripts for the search, the relaxations and the size correction", "known_error": "As it's run here, against 10 measured levels of interstitials (all in Si or Ge), this method was 0.08 eV off on average, or 7% of the gap (18% at worst), where guessing mid-gap is 27% off. Any that it didn't find in the gap (2) count as at its edge. That passed our mark. As it's run here, against 33 measured levels of 4d and 5d metals on a site (21 in Si or Ge), this method was 0.18 eV off on average, or 14% of the gap (35% at worst), and mostly too high, where guessing mid-gap is 26% off. Any that it didn't find in the gap (5) count as at its edge. That passed our mark. The tests of the method as it's run here weren't blind: the calculation, and our rules for which values count, were refined after results on those cases had been seen, though nothing was fitted to them. Formation energies were checked only for 8 interstitial 3d metals in Si, and were 0.43 eV (16%) from measured ones on average, and mostly too low.", "formation_energies": "They are VASP's, all lowered by 0.01 eV, which is our DFT code's difference from it on single points at a charge of 0, each with its own elements. That is because VASP's PAW files here are lighter."}, "values": {"host_band_gap_in_HSE06_eV": 1.09, "stable_charges": [2, 1, 0], "transition_levels": [{"charges": "+2/+1", "above_valence_band_eV": 0.1, "below_conduction_band_eV": 0.99}, {"charges": "+1/0", "above_valence_band_eV": 0.48, "below_conduction_band_eV": 0.61}], "formation_energy_with_fermi_level_at_valence_band_top_eV": {"+2": 2.55, "+1": 2.65, "0": 3.13, "-1": 4.64}, "formation_energy_with_fermi_level_in_mid_gap_eV": 3.13, "growth_for_these_energies": {"favours_the_defect": "most", "chemical_potentials_from_elements_at_0_K_eV": {"Mo": -0.18}, "in_equilibrium_with": ["elemental Sb", "solid AlSb from the Materials Project", "solid Mo₃Al from the Materials Project"]}, "unpaired_electrons": {"+2": 2, "+1": 1, "0": 0}, "capture_of_a_carrier": {"check_of_the_relaxation_energy": {"method": "r²SCAN+rVV10 in VASP, on its own structures, corrected for each cell's size", "in_the_first_supercell_at_one_k_point_eV": 0.09, "in_96_atoms_with_four_k_points_eV": 0.11}, "charge_before": 1, "captures": "electron", "zero_phonon_line_eV": 0.61, "relaxation_energy_eV": 0.09, "mean_phonon_energy_meV": null, "huang_rhys_factor": null, "classical_barrier_to_nonradiative_capture_eV": null, "emission_peak_if_radiative_eV": 0.52, "emission_width_at_300_K_eV": 0.16}}, "bader_charges": {"method": "Bader's partition of r²SCAN+rVV10's density in our DFT code, on VASP's structures and spins, in units of e. They are usually much smaller than formal charges.", "by_the_cell's_charge": {"+2": {"guest": 0.33, "nearest_neighbours": [{"element": "Ga", "count": 2, "mean_charge": 0.33, "in_the_perfect_crystal": 0.4}, {"element": "Al", "count": 2, "mean_charge": 1.81, "in_the_perfect_crystal": 1.84}, {"element": "Sb", "count": 6, "mean_charge": -1.04, "in_the_perfect_crystal": -1.12}]}, "+1": {"guest": 0.11, "nearest_neighbours": [{"element": "Ga", "count": 2, "mean_charge": 0.32, "in_the_perfect_crystal": 0.4}, {"element": "Al", "count": 2, "mean_charge": 1.84, "in_the_perfect_crystal": 1.84}, {"element": "Sb", "count": 6, "mean_charge": -1.07, "in_the_perfect_crystal": -1.12}]}, "0": {"guest": -0.04, "nearest_neighbours": [{"element": "Ga", "count": 2, "mean_charge": 0.31, "in_the_perfect_crystal": 0.4}, {"element": "Al", "count": 2, "mean_charge": 1.86, "in_the_perfect_crystal": 1.84}, {"element": "Sb", "count": 6, "mean_charge": -1.12, "in_the_perfect_crystal": -1.12}]}}}, "second_code": {"method": "Our DFT code repeated the stable states in r²SCAN+rVV10 as single points on VASP's structures and spins, with its own PAW files and its own energies of the elements. It then searched each for a lower electronic state, with the spin free and the atoms held. The structures, the band edges, any change in a larger supercell and any hydrogen-like estimate are taken from the first calculation, so those aren't checked.", "levels_above_valence_band": {"(+2/+1)": {"VASP_eV": 0.1, "dft_eV": 0.12, "difference_as_percent_of_the_gap": 1.6}, "(+1/0)": {"VASP_eV": 0.48, "dft_eV": 0.51, "difference_as_percent_of_the_gap": 1.8}}, "formation_energy_from_the_elements_in_mid_gap": {"VASP_eV": 2.96, "dft_eV": 2.96, "difference_as_percent": -0.2}, "search_by_charge": {"+2": "It found no state more than 0.05 eV lower.", "+1": "It found no state more than 0.05 eV lower.", "0": "It found no state more than 0.05 eV lower."}}, "g0w0": {"method": "Our DFT code ran G₀W₀ from r²SCAN, without spin–orbit coupling, on the host's own cell, with a k-mesh of 5×5×3, and on the defect's closed shells, with the supercell's 48 sites and one k-point. A closed shell's quasiparticle gives the level with the atoms held, and our own code corrects that for the cell's size, taking its charge as a point. VASP's energy of the relaxation that follows is added where an electron leaves, and subtracted where one arrives. A level that takes several electrons at once is the mean of its steps. These levels weren't converged in the cell's size or checked against measurements, and a d or f level can depend strongly on the functional from which G₀W₀ starts.", "host's_gap_eV": 1.2, "levels": {"(+1/0)": {"r²SCAN+rVV10's_level_as_percent_of_HSE06's_gap": 44, "G₀W₀'s_level_above_its_valence_band_eV": 0.52, "as_percent_of_its_gap": 43, "steps": [{"from_charge": 0, "to_charge": 1, "G₀W₀'s_level_with_the_atoms_held_eV": 0.43, "r²SCAN+rVV10's_relaxation_energy_eV": 0.09}]}}}}, "HSE06": {"method": {"name": "HSE06 supercell at one k-point, with the atoms relaxed from where r²SCAN+rVV10 left them after a search in PBEsol, and corrected for its size, with r²SCAN+rVV10's changes of energy in a larger supercell of 96 atoms at four k-points", "program": "Our DFT code, after the semilocal runs in VASP 6.6.1, with our own scripts for the search, the relaxations and the size correction", "known_error": "As it's run here, against 9 measured levels of interstitials (all in Si or Ge), this method was 0.13 eV off on average, or 12% of the gap (28% at worst), where guessing mid-gap is 26% off. Any that it didn't find in the gap (2) count as at its edge. That missed our pass mark, since it lacked over a fifth of the levels. It gave no value for 1 more. As it's run here, against 33 measured levels of 4d and 5d metals on a site (21 in Si or Ge), this method was 0.12 eV off on average, or 10% of the gap (32% at worst), and mostly too high, where guessing mid-gap is 26% off. Any that it didn't find in the gap (6) count as at its edge. That passed our mark. The tests of the method as it's run here weren't blind: the calculation, and our rules for which values count, were refined after results on those cases had been seen, though nothing was fitted to them."}, "values": {"host_band_gap_eV": 1.09, "stable_charges": [2, 1, 0], "transition_levels": [{"charges": "+2/+1", "above_valence_band_eV": 0.05, "below_conduction_band_eV": 1.04}, {"charges": "+1/0", "above_valence_band_eV": 0.5, "below_conduction_band_eV": 0.6}]}}, "DD-RSH-CAM": {"method": {"name": "DD-RSH-CAM supercell at one k-point, with the atoms relaxed from where r²SCAN+rVV10 left them after a search in PBEsol, and corrected for its size, with r²SCAN+rVV10's changes of energy in a larger supercell of 96 atoms at four k-points", "program": "Our DFT code, after the semilocal runs in VASP 6.6.1, with our own scripts for the search, the relaxations and the size correction", "known_error": "As it's run here, against 9 measured levels of interstitials (all in Si or Ge), this method was 0.23 eV off on average, or 20% of the gap (54% at worst), and mostly too high, where guessing mid-gap is 26% off. Any that it didn't find in the gap (2) count as at its edge. That missed our pass mark, since it lacked over a fifth of the levels. It gave no value for 1 more. As it's run here, against 31 measured levels of 4d and 5d metals on a site (21 in Si or Ge), this method was 0.17 eV off on average, or 13% of the gap (32% at worst), and mostly too high, where guessing mid-gap is 25% off. Any that it didn't find in the gap (6) count as at its edge. That passed our mark. It gave no value for 2 more. The tests of the method as it's run here weren't blind: the calculation, and our rules for which values count, were refined after results on those cases had been seen, though nothing was fitted to them."}, "values": {"host_band_gap_eV": 1.16, "stable_charges": [2, 1, 0], "transition_levels": [{"charges": "+2/+1", "above_valence_band_eV": 0.1, "below_conduction_band_eV": 1.06}, {"charges": "+1/0", "above_valence_band_eV": 0.54, "below_conduction_band_eV": 0.62}], "capture_of_a_carrier": {"check_of_the_relaxation_energy": {"method": "r²SCAN+rVV10 in VASP, on its own structures, corrected for each cell's size", "in_the_first_supercell_at_one_k_point_eV": 0.09, "in_96_atoms_with_four_k_points_eV": 0.11}, "charge_before": 1, "captures": "electron", "zero_phonon_line_eV": 0.62, "relaxation_energy_eV": 0.13, "mean_phonon_energy_meV": 22, "huang_rhys_factor": 5.7, "classical_barrier_to_nonradiative_capture_eV": 0.48, "emission_peak_if_radiative_eV": 0.49, "emission_width_at_300_K_eV": 0.2}}}}, "formation_energy_from_the_elements_in_mid_gap": {"about": "The guest comes from its element at 0 K, and any atom that it replaces returns to its own, so no compound limits their chemical potentials. The Fermi level is in the middle of HSE06's gap, and each method has its own lowest charge there. The elements have r²SCAN's structures and magnetic orders in each method, but for weak moments and moves worth under 0.05 eV, and any change that r²SCAN found in a larger supercell is added in each. Unless it's noted otherwise, the r²SCAN and rev-vdW-DF2 values are VASP's, shifted by our DFT code's difference from it on single points in r²SCAN. The HSE06 value comes from the same code and supercells as its levels, with no dispersion forces. The rev-vdW-DF2 value comes from single points in VASP on r²SCAN's structures and spins, at each charge within 0.5 eV of the lowest in r²SCAN. HSE06's and rev-vdW-DF2's formation energies haven't been checked against measurements. HSE06's value rests on elemental Mo, and a hybrid is poorly suited to a metal with partly filled d bands.", "r²SCAN+rVV10": {"program": "VASP, shifted towards our DFT code", "charge": 0, "energy_eV": 2.96}, "HSE06": {"program": "our DFT code", "charge": 0, "energy_eV": 2.92, "by_charge_with_fermi_level_at_valence_band_top_eV": {"+2": 2.37, "+1": 2.42, "0": 2.92}}, "rev-vdW-DF2": {"program": "VASP, shifted towards our DFT code", "charge": 0, "energy_eV": 3.0}, "agreement": {"on_the_sign": "they agree", "spread_eV": 0.08, "spread_as_percent_of_the_mean_size": 3}}, "explaining_quantities": {"about": "These are for the first supercell, and the charges that came out stable, except those whose energy is only an estimate. Each functional relaxes from the last one's structure, and stops once it's predicted to gain under 8 meV more (16 in r²SCAN, after its first step), so distances may be a few hundredths of an Å off its own minimum, or still the last one's. One k-point can split bonds that should be equal, by as much as 6% for a soft centre in a narrow gap, and so a splitting of that size doesn't show a real distortion. A guest's move off its site may be false too. Orbitals are Kohn–Sham ones at the supercell's one k-point, which misses the band edges, and count from that functional's own valence-band top with no correction for the cell's charge, so they aren't transition levels. The nearest atoms needn't all be bonded.", "host_band_edges_on_r²SCAN+rVV10's_structure_with_the_mean_potentials_aligned": {"r²SCAN+rVV10": {"valence_band_top_eV": 0.0, "conduction_band_bottom_eV": 0.73}, "HSE06": {"valence_band_top_eV": -0.23, "conduction_band_bottom_eV": 0.86}}, "host_static_permittivity_in_r²SCAN_principal_values": [13.6, 13.6, 13.6], "r²SCAN+rVV10": {"moments_and_shares": "within VASP's atomic spheres", "by_charge": {"+2": {"nearest_atoms_Å": {"Ga": [2.68, 2.78], "Al": [2.74, 2.77], "Sb": [3.0, 3.02, 3.06, 3.07, 3.09, 3.14]}, "largest_move_of_a_host_atom_Å": 0.14, "the_cell's_moment_μB": 2, "moment_on_the_guest_μB": 1.43, "highest_filled_orbital": {"eV": -0.12, "percent_on_the_guest": 52}, "lowest_empty_orbital": {"eV": 0.34, "percent_on_the_guest": 67}}, "+1": {"nearest_atoms_Å": {"Ga": [2.66, 2.7], "Al": [2.71, 2.72], "Sb": [3.01, 3.04, 3.05, 3.11, 3.11, 3.12]}, "largest_move_of_a_host_atom_Å": 0.08, "the_cell's_moment_μB": 1, "moment_on_the_guest_μB": 0.69, "highest_filled_orbital": {"eV": 0.05, "percent_on_the_guest": 61}, "lowest_empty_orbital": {"eV": 0.52, "percent_on_the_guest": 63}}, "0": {"nearest_atoms_Å": {"Ga": [2.62, 2.63], "Al": [2.69, 2.7], "Sb": [3.07, 3.07, 3.08, 3.09, 3.09, 3.12]}, "largest_move_of_a_host_atom_Å": 0.09, "the_cell's_moment_μB": 0, "highest_filled_orbital": {"eV": 0.24, "percent_on_the_guest": 59}, "lowest_empty_orbital": {"eV": 1.3, "percent_on_the_guest": 49}}}}, "HSE06": {"moments_and_shares": "Hirshfeld's and Voronoi's, in our DFT code", "by_charge": {"+2": {"nearest_atoms_Å": {"Ga": [2.7, 2.81], "Al": [2.74, 2.79], "Sb": [2.98, 3.02, 3.04, 3.06, 3.07, 3.11]}, "largest_move_of_a_host_atom_Å": 0.15, "the_cell's_moment_μB": 2, "moment_on_the_guest_μB": 1.51, "highest_filled_orbital": {"eV": -0.21, "percent_on_the_guest": 20}, "lowest_empty_orbital": {"eV": 0.83, "percent_on_the_guest": 43}}, "+1": {"nearest_atoms_Å": {"Ga": [2.67, 2.73], "Al": [2.71, 2.72], "Sb": [3.0, 3.03, 3.05, 3.09, 3.1, 3.11]}, "largest_move_of_a_host_atom_Å": 0.09, "the_cell's_moment_μB": 1, "moment_on_the_guest_μB": 0.72, "highest_filled_orbital": {"eV": -0.05, "percent_on_the_guest": 36}, "lowest_empty_orbital": {"eV": 1.01, "percent_on_the_guest": 37}}, "0": {"nearest_atoms_Å": {"Ga": [2.62, 2.63], "Al": [2.69, 2.69], "Sb": [3.07, 3.07, 3.08, 3.08, 3.08, 3.11]}, "largest_move_of_a_host_atom_Å": 0.07, "the_cell's_moment_μB": 0, "highest_filled_orbital": {"eV": 0.21, "percent_on_the_guest": 36}, "lowest_empty_orbital": {"eV": 1.76, "percent_on_the_guest": 19}}}}, "DD-RSH-CAM": {"moments_and_shares": "Hirshfeld's and Voronoi's, in our DFT code", "by_charge": {"+2": {"nearest_atoms_Å": {"Ga": [2.71, 2.82], "Al": [2.74, 2.8], "Sb": [2.98, 3.02, 3.03, 3.06, 3.07, 3.11]}, "largest_move_of_a_host_atom_Å": 0.16, "the_cell's_moment_μB": 2, "moment_on_the_guest_μB": 1.59, "highest_filled_orbital": {"eV": -0.21, "percent_on_the_guest": 19}, "lowest_empty_orbital": {"eV": 0.91, "percent_on_the_guest": 40}}, "+1": {"nearest_atoms_Å": {"Al": [2.69, 2.71], "Ga": [2.69, 2.79], "Sb": [2.98, 3.01, 3.06, 3.06, 3.09, 3.12]}, "largest_move_of_a_host_atom_Å": 0.14, "the_cell's_moment_μB": 1, "moment_on_the_guest_μB": 0.79, "highest_filled_orbital": {"eV": -0.08, "percent_on_the_guest": 36}, "lowest_empty_orbital": {"eV": 1.13, "percent_on_the_guest": 34}}, "0": {"nearest_atoms_Å": {"Ga": [2.63, 2.64], "Al": [2.69, 2.69], "Sb": [3.07, 3.07, 3.08, 3.08, 3.08, 3.09]}, "largest_move_of_a_host_atom_Å": 0.06, "the_cell's_moment_μB": 0, "highest_filled_orbital": {"eV": 0.16, "percent_on_the_guest": 36}, "lowest_empty_orbital": {"eV": 1.79, "percent_on_the_guest": 13}}}}}, "structure": {"host": {"relaxed_in": "r²SCAN+rVV10", "relaxed_by": "our DFT code", "cell": {"a": 4.338, "c": 6.129}, "sites": [["Ga", "1a", 0, 0, 0], ["Al", "1c", 0.5, 0.5, 0.5], ["Sb", "2g", 0, 0.5, 0.2487]], "starting_structure": "an ordered model of a disordered alloy, made by putting other elements into a structure from the Materials Project or the Crystallography Open Database and relaxing it with the learned potential PET-OMat"}, "defect_in_r²SCAN+rVV10": {"supercell_vectors_Å": [[-4.338, -8.677, -6.129], [4.338, -8.677, 6.129], [-8.677, 4.338, 6.129]], "the_16_nearest_atoms_from_the_guest_by_charge_Å": {"+2": [["Ga", -2.19, -0.1, -1.53], ["Al", -0.04, -2.22, 1.6], ["Al", 0.06, 2.25, 1.62], ["Ga", 2.25, -0.06, -1.63], ["Sb", -2.09, 2.15, 0.02], ["Sb", 2.17, 2.11, -0.03], ["Sb", 2.14, -2.18, 0.0], ["Sb", 0.03, 0.03, 3.07], ["Sb", 0.01, 0.0, -3.09], ["Sb", -2.2, -2.24, 0.05], ["Al", -4.31, 2.1, 1.55], ["Ga", -2.1, 4.33, -1.53], ["Al", 4.34, 2.11, 1.56], ["Ga", 2.18, 4.32, -1.56], ["Ga", -2.18, -0.05, 4.59], ["Al", 4.35, -2.15, 1.54]], "+1": [["Ga", -2.22, -0.04, -1.46], ["Ga", 2.24, 0.02, -1.52], ["Al", 0.06, 2.2, 1.58], ["Al", -0.03, -2.18, 1.62], ["Sb", -0.01, -0.01, -3.01], ["Sb", 2.13, -2.17, 0.04], ["Sb", -2.12, 2.19, 0.05], ["Sb", 2.2, 2.2, 0.01], ["Sb", -2.19, -2.21, 0.08], ["Sb", 0.03, 0.03, 3.12], ["Al", 0.03, 2.18, -4.53], ["Al", 0.02, -2.2, -4.54], ["Ga", -2.11, 4.36, -1.48], ["Al", -4.32, 2.12, 1.58], ["Ga", 2.13, -4.36, -1.47], ["Ga", -2.15, -4.35, -1.48]], "0": [["Ga", -2.17, 0.0, -1.47], ["Ga", 2.16, -0.01, -1.5], ["Al", -0.01, -2.17, 1.6], ["Al", 0.02, 2.18, 1.59], ["Sb", 2.14, -2.21, 0.06], ["Sb", -0.03, -0.01, -3.07], ["Sb", -2.15, 2.21, 0.07], ["Sb", 2.17, 2.19, 0.03], ["Sb", -2.18, -2.19, 0.07], ["Sb", 0.02, 0.02, 3.12], ["Al", 0.01, 2.19, -4.54], ["Al", 0.02, -2.21, -4.55], ["Ga", -2.15, -4.34, -1.48], ["Ga", -2.15, 4.34, -1.49], ["Ga", 2.13, -4.35, -1.49], ["Ga", 2.16, 4.34, -1.51]]}}}, "notes": {"on all the methods": ["Charges from +6 to −2 were calculated, in a supercell of 48 atoms whose images lie 11.5 Å apart. There, at one mean-value k-point, away from Γ, VASP relaxed 160 defect structures with PBEsol, and then, with r²SCAN+rVV10, the best at each charge that the defect held. A relaxation stops, often at its first step in the second functional, once it is predicted to gain under 4 meV more in the first or 8 meV in the second (16 after its first step), and that gain is counted. One that runs out of steps may have up to 50 meV left. The size correction (after Kumagai and Oba) uses a static permittivity of 13.6. Of the structures in PBEsol, 96 began from random places, at charges of +2, +1, 0 and −1. An earlier best structure at each such charge was also relaxed further in PBEsol, towards a tolerance of 0.2 meV. Where PBEsol left other forms near the best there, the lowest few were relaxed in r²SCAN+rVV10 too. Last, four in PBEsol began from the best structure of a nearby charge. That stage found no clearly lower state that is counted. Since the first supercell's size can decide between close structures, one more of them, at a charge of +1, was relaxed in r²SCAN+rVV10 in a larger one too. No clearly lower state came of that.", "Only its likeliest places and some random ones were calculated, so a lower one may have been missed.", "A guest that takes a host atom's site, and leaves that atom between the others, can count as this defect too, but the search often misses such forms. The values aren't compared with those of the two as separate defects, which may cost less.", "Only the nearest neighbours are listed, so longer bonds may be left out.", "Every value leaves out spin–orbit coupling, which in r²SCAN+rVV10 narrows the host's gap by 0.21 eV (28%).", "The host was relaxed with its symmetry kept. On a coarser k-mesh that both codes took, VASP's gap with the supercell's PAW files differs from our DFT code's in HSE06 by +0.032 eV (+2.9%), and in DD-RSH-CAM by +0.132 eV (+11.2%). The conduction-band bottom is set by our DFT code's gap, so depths below it from VASP's cells would change by as much against VASP's own.", "DD-RSH-CAM's share of exact exchange comes from the electronic permittivity in r²SCAN, and wasn't made self-consistent. Fitted to the screening in the random-phase approximation on r²SCAN's bands, its inverse range is 1.15 Å⁻¹.", "The search can still miss a lower structure. In 91 settled defects of a random sample, twelve further random starting structures at each charge that they held lowered the least energy at some Fermi level by over 0.1 eV in 11, in r²SCAN's first supercell. The median of those falls was 0.4 eV (17% of the gap), and the largest 1.9 eV. Counting unstable charges too, 27 of 424 states fell by over 0.1 eV. This record's search had one more round than was tested there, and how often that still misses a structure wasn't measured.", "To scale any error here, 0.1 eV is 9.1% of this crystal's gap in HSE06. The tests and other runs of ours that the methods' notes cite mostly used earlier builds of the programs."], "on r²SCAN+rVV10": ["Aligned by the mean electrostatic potential, HSE06's valence-band top lies 0.23 eV below r²SCAN+rVV10's, and its conduction-band bottom 0.13 eV above r²SCAN+rVV10's, whose gap is 0.73 eV with the supercell's settings. Unless it is said below, a deep level stays put while those edges move, so its depth changes by that edge's shift.", "With r²SCAN+rVV10, VASP also relaxed the states that are stable or nearly so in a larger supercell, of 96 atoms whose images lie 15.0 Å apart, and corrected them likewise. That changed their energies by +0.07 eV at +2, +0.08 eV at +1 and +0.08 eV at 0. In that cell they and the perfect crystal were last relaxed with four k-points in place of one, which by itself changed their energies by up to 0.07 eV. The results include those changes, while the structures and the relaxation that follows a capture are the first cell's. Any other charge takes the change of the nearest one that was repeated. Counting from the valence-band top, the first cell alone gave (+2/+1) at 0.09 eV; (+1/0) at 0.48 eV.", "No negative state was found to be stable in the gap (though the crossing (0/−1) lies only 0.41 eV inside the conduction band).", "At a charge of +2, with two unpaired electrons and 83% of the atoms' spin on one Mo, it has 2 Ga at 2.68 to 2.78 Å, 2 Al at 2.74 to 2.77 Å and 6 Sb at 3.00 to 3.14 Å. At a charge of +1, with one unpaired electron and 80% of the atoms' spin on one Mo, it has 2 Ga at 2.66 to 2.70 Å, 2 Al at 2.71 Å and 6 Sb at 3.01 to 3.12 Å. At a charge of 0, it has 2 Ga at 2.62 Å, 2 Al at 2.70 Å and 6 Sb at 3.07 to 3.12 Å.", "These energies put the crystal 4 meV per atom above its competing phases of other formulas, which is within the functional's error, so it is taken as level with them, which narrows the chemical potentials' range or fixes them. From its element at 0 K, whatever else that would form, it costs 0.18 eV less.", "At a charge of +1 the defect can capture an electron from the conduction-band bottom, which frees 0.61 eV. The atoms then move, by 2.0 amu^½ Å in mass-weighted distance, and give 0.09 eV to phonons, so the emission peaks at 0.52 eV. They relax too little within the cell for the phonons' energy to be told from noise, but by a classical estimate the band is 0.16 eV wide at half its height at 300 K. As it came, that energy is 23 meV, for a Huang–Rhys factor of 3.6, which is only for information. The two states' parabolas cross 0.80 eV up, which is the classical barrier to capture without light. Any error in HSE06's gap passes into these energies. This isn't the light of a transition within Mo's own d or f shells, which wasn't calculated. With so little relaxation the barrier can't be told from noise either. In our tests of an earlier version of this method in GaN, emission peaks were 0.15 to 0.9 eV too low, or 4 to 26% of its gap.", "Where Mo has a partly filled d or f shell, its levels are less sure, since r²SCAN misplaces such a shell. That near the valence-band top, and at so high a charge, (+2/+1) may not lie in the gap at all, given the error of the correction for the cell's size.", "With the Fermi level at the valence-band top, the formation energy is 4.85 eV at a charge of +5, 4.22 eV at +4, 3.67 eV at +3 and 6.43 eV at −2. By these runs those charges are never stable, and in a larger cell the defect may not keep them.", "No formation energy is given at a charge of +6, where the spin that lay lowest in PBEsol had some of its charge in a band, so that the one that was kept may be an excited state.", "The level (+2/+1) lies inside r²SCAN's own valence band, and would leave the gap if it moved with that edge to HSE06's.", "The chemical potentials rest on energies at 0 K in r²SCAN+rVV10, by our DFT code, of the elements, the host and any competing phases, each relaxed within its symmetry and searched for lower magnetic states in small cells. Those phases were picked from lists of known and predicted crystals by earlier calculations and learned potentials' estimates, so one may have been missed. Unmeasured cells that seem to be only the host with a little of the guest weren't counted."], "on HSE06": ["Our DFT code then relaxed the perfect cell and eleven of the defect's structures in HSE06, on the same lattice but without dispersion forces. The perfect cell's atoms moved by up to 0.01 Å, which gained 0.00 eV, and the defect's structures were given the same moves beforehand. The valence-band top and the gap of 1.09 eV are HSE06's by our DFT code for the crystal's own cell, whose atoms were relaxed likewise, but on a k-mesh and with its symmetry kept. That hardly changed the gap.", "At each structure's end our DFT code searched for a lower electronic state, with the net spin free. The atoms were held in that search, so it can miss a state that is lower only once they have moved. For the states that count it found none more than 0.03 eV lower.", "With r²SCAN+rVV10, VASP also relaxed the states that are stable or nearly so in a larger supercell, of 96 atoms whose images lie 15.0 Å apart, and corrected them likewise. That changed their energies by +0.07 eV at +2, +0.08 eV at +1 and +0.08 eV at 0. In that cell they and the perfect crystal were last relaxed with four k-points in place of one, which by itself changed their energies by up to 0.07 eV. HSE06 wasn't run in that cell, and its energies at those charges are given the same changes. Any other charge takes the change of the nearest one that was repeated.", "As the Fermi level rises through the gap, the defect's charge goes from +2 to +1, then 0. (+2/+1) lies 0.05 eV above the valence-band top and 1.04 eV below the conduction-band bottom. (+1/0) lies 0.50 eV above the valence-band top and 0.60 eV below the conduction-band bottom. No negative state was found to be stable in the gap.", "Counting from the valence-band top, the study from r²SCAN+rVV10's energies, in the same gap, has (+2/+1) at 0.10 eV; (+1/0) at 0.48 eV.", "At a charge of +2, with two unpaired electrons and 75% of the atoms' spin on one Mo, it has 2 Ga at 2.70 to 2.81 Å, 2 Al at 2.74 to 2.79 Å and 6 Sb at 2.98 to 3.11 Å. At a charge of +1, with one unpaired electron and 71% of the atoms' spin on one Mo, it has 2 Ga at 2.67 to 2.73 Å, 2 Al at 2.71 Å and 6 Sb at 3.00 to 3.11 Å. At a charge of 0, it has 2 Ga at 2.63 Å, 2 Al at 2.69 Å and 6 Sb at 3.07 to 3.11 Å.", "The defect's own relaxation in HSE06 gained 0.05 eV at +6, 0.02 eV at +5, 0.02 eV at +4, 0.02 eV at +3, 0.02 eV at +2, 0.02 eV at +1, 0.00 eV at 0, 0.01 eV at −1 and 0.01 eV at −2.", "At a charge of +1 the defect can capture an electron from the conduction-band bottom, which frees 0.60 eV. The atoms then move, by 2.1 amu^½ Å in mass-weighted distance, and give 0.10 eV to phonons, so the emission peaks at 0.50 eV. By the forces that set off that motion, the phonons' mean energy is 24 meV, and so the Huang–Rhys factor is 4.0. That makes the band 0.11 eV wide at half its height in the cold, and 0.17 eV at 300 K. The two states' parabolas cross 0.66 eV up, which is the classical barrier to capture without light. Any error in HSE06's gap passes into these energies. Stiff modes rule the phonons' mean energy, so the Huang–Rhys factor is a lower bound. This isn't the light of a transition within Mo's own d or f shells, which wasn't calculated. This hybrid's light, as it's calculated here, wasn't checked against measurement.", "Where Mo has a partly filled d or f shell, its levels are less sure, since its starting structures and spins come from semilocal functionals, and a hybrid too can misplace such a shell. That near the valence-band top, and at so high a charge, (+2/+1) may not lie in the gap at all, given the error of the correction for the cell's size."], "on DD-RSH-CAM": ["Our DFT code then relaxed the perfect cell and eleven of the defect's structures in DD-RSH-CAM, on the same lattice but without dispersion forces. The perfect cell's atoms moved by up to 0.02 Å, which gained 0.02 eV, and the defect's structures were given the same moves beforehand. The valence-band top and the gap of 1.16 eV are DD-RSH-CAM's by our DFT code for the crystal's own cell, whose atoms were relaxed likewise, but on a k-mesh and with its symmetry kept. That narrowed the gap by 0.01 eV. DD-RSH-CAM's share of exact exchange falls from 100% at short range to 8% at long range, which is the inverse of the crystal's electronic permittivity, and is half way between at 0.4 Å.", "At each structure's end our DFT code searched for a lower electronic state, with the net spin free. The atoms were held in that search, so it can miss a state that is lower only once they have moved. For the states that count it found none more than 0.03 eV lower.", "With r²SCAN+rVV10, VASP also relaxed the states that are stable or nearly so in a larger supercell, of 96 atoms whose images lie 15.0 Å apart, and corrected them likewise. That changed their energies by +0.07 eV at +2, +0.08 eV at +1 and +0.08 eV at 0. In that cell they and the perfect crystal were last relaxed with four k-points in place of one, which by itself changed their energies by up to 0.07 eV. DD-RSH-CAM wasn't run in that cell, and its energies at those charges are given the same changes. Any other charge takes the change of the nearest one that was repeated.", "As the Fermi level rises through the gap, the defect's charge goes from +2 to +1, then 0. (+2/+1) lies 0.10 eV above the valence-band top and 1.06 eV below the conduction-band bottom. (+1/0) lies 0.54 eV above the valence-band top and 0.62 eV below the conduction-band bottom. No negative state was found to be stable in the gap (though the crossing (0/−1) lies only 0.44 eV inside the conduction band).", "Counting from the valence-band top, the study from r²SCAN+rVV10's energies, in HSE06's gap of 1.1 eV, has (+2/+1) at 0.10 eV; (+1/0) at 0.48 eV. That puts (+2/+1) 0.99 eV and (+1/0) 0.61 eV below HSE06's conduction-band bottom.", "At a charge of +2, with two unpaired electrons and 78% of the atoms' spin on one Mo, it has 2 Ga at 2.71 to 2.82 Å, 2 Al at 2.74 to 2.80 Å and 6 Sb at 2.98 to 3.11 Å. At a charge of +1, with one unpaired electron and 76% of the atoms' spin on one Mo, it has 2 Ga at 2.69 to 2.79 Å, 2 Al at 2.69 to 2.71 Å and 6 Sb at 2.98 to 3.12 Å. At a charge of 0, it has 2 Ga at 2.63 Å, 2 Al at 2.69 Å and 6 Sb at 3.07 to 3.09 Å.", "The defect's own relaxation in DD-RSH-CAM gained 0.03 eV at +6, 0.01 eV at +5, 0.01 eV at +4, 0.02 eV at +3, 0.03 eV at +2, 0.04 eV at +1, 0.01 eV at 0, 0.01 eV at −1 and 0.01 eV at −2.", "At a charge of +1 the defect can capture an electron from the conduction-band bottom, which frees 0.62 eV. The atoms then move, by 2.8 amu^½ Å in mass-weighted distance, and give 0.13 eV to phonons, so the emission peaks at 0.49 eV. By the forces that set off that motion, the phonons' mean energy is 22 meV, and so the Huang–Rhys factor is 5.7. That makes the band 0.13 eV wide at half its height in the cold, and 0.20 eV at 300 K. The two states' parabolas cross 0.48 eV up, which is the classical barrier to capture without light. Any error in DD-RSH-CAM's gap passes into these energies. Stiff modes rule the phonons' mean energy, so the Huang–Rhys factor is a lower bound. This isn't the light of a transition within Mo's own d or f shells, which wasn't calculated. This hybrid's light, as it's calculated here, wasn't checked against measurement.", "Where Mo has a partly filled d or f shell, its levels are less sure, since its starting structures and spins come from semilocal functionals, and a hybrid too can misplace such a shell. That near the valence-band top, and at so high a charge, (+2/+1) may not lie in the gap at all, given the error of the correction for the cell's size."]}, "run_times": ["HSE06 single point, with a search for lower states, in our DFT code, 2 runs (48 to 49 atoms): 80 to 128 s each on 8 vCPUs (AMD EPYC).", "HSE06 relaxation, with a search for lower states, in our DFT code, 12 runs (48 to 49 atoms): 73 to 2,623 s each on 8 vCPUs (AMD EPYC, Intel Xeon).", "HSE06 band edges of the host in our DFT code (4 atoms): 7 s on 16 vCPUs (AMD EPYC).", "HSE06 relaxation of the host's own cell in our DFT code (4 atoms): 20 s on 8 vCPUs (Intel Xeon).", "HSE06 band edges of the host in our DFT code (4 atoms): 28 s on 8 vCPUs (Intel Xeon).", "DD-RSH-CAM single point, with a search for lower states, in our DFT code, 2 runs (48 to 49 atoms): 149 to 400 s each on 8 vCPUs (AMD EPYC, Intel Xeon).", "DD-RSH-CAM relaxation, with a search for lower states, in our DFT code, 12 runs (48 to 49 atoms): 109 to 2,132 s each on 8 vCPUs (AMD EPYC, Intel Xeon).", "DD-RSH-CAM band edges of the host in our DFT code (4 atoms): 7 s on 16 vCPUs (AMD EPYC).", "DD-RSH-CAM relaxation of the host's own cell in our DFT code (4 atoms): 11 s on 8 vCPUs (AMD EPYC).", "DD-RSH-CAM band edges of the host in our DFT code (4 atoms): 43 s on 8 vCPUs (Intel Xeon).", "HSE06 single point of a reference in our DFT code (1 atoms): 11 s on 8 vCPUs (AMD EPYC).", "r²SCAN+rVV10 single point, with a search for lower states, in our DFT code, 4 runs (48 to 49 atoms): 68 to 397 s each on 8 vCPUs (AMD EPYC, Intel Xeon).", "r²SCAN+rVV10 single point of a reference in our DFT code (1 atoms): 4 s on 8 vCPUs (AMD EPYC).", "G₀W₀ of the host in our DFT code (4 atoms): 13 s on 16 vCPUs (AMD EPYC).", "G₀W₀ of a doped supercell in our DFT code (49 atoms): 160 s on 16 vCPUs (Intel Xeon)."]}